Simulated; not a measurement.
{"formula": "Na2SrMnI6", "space_group": "R3", "property": "altermagnetism and spin splitting", "method": {"name": "r²SCAN+U+rVV10 (U = 1.7 eV on Mn)", "program": "dft", "known_error": "Its classing of a given order agreed with a second analysis for all 137 antiferromagnets in our tests, so it is as sure as the calculated order and structure."}, "notes": ["These values belong to the calculated collinear order, which may well not be the real one, and another order would have others.", "The values leave out spin–orbit coupling.", "The remaining notes are on the crystal's structure and ground state.", "In our tests on five chlorides and bromides, the gap in r²SCAN with a U was up to 1.5 eV too narrow.", "With spin–orbit coupling a gap in r²SCAN+U+rVV10 is usually too narrow, so it needn't be nearer the real one than the gap without.", "r²SCAN+U+rVV10 can choose the wrong magnetic order, or give one to a crystal that really has none."], "caution": "The crystal's structure or ground state is in some doubt; see the notes after the results.", "structure": {"cell": {"a": 7.802, "c": 21.355}, "sites": [["Na", "3a", 0, 0, 0], ["Na", "3a", 0, 0, 0.4944], ["Sr", "3a", 0, 0, 0.1869], ["Mn", "3a", 0, 0, 0.6834], ["I", "9b", 0.0108, 0.3599, 0.4243], ["I", "9b", 0.0323, 0.6642, 0.2655]], "relaxed_in": "r²SCAN+U+rVV10 (U = 1.7 eV on Mn)", "starting_structure": "a calculated one from the Alexandria database"}, "values": {"is_altermagnet": false, "largest_spin_moment_within_a_sphere_μB": 4.65}, "ground_state": {"method": "r²SCAN+U+rVV10", "program": "dft", "energy_above_hull_meV_per_atom": 48, "magnetic_order": "antiferromagnetic", "kind_of_order_is_decided_in_this_method": false}, "notes_on_the_results": {"notes": ["In the calculated order, spins are parallel out to 7.80 Å, and opposed in all of the Mn–Mn pairs at 8.42 Å and in all at 11.48 Å. The real crystal's pattern can be another.", "It isn't an altermagnet, since a translation takes one spin's atoms to the other's, which makes the two spins' bands the same at every k-point. None of the orders that were searched is one.", "The remaining notes are on the crystal's structure and ground state.", "The magnetic order is undecided, since the lowest states are too close to rank with confidence. The spins lie 7.8 Å or more apart and hardly couple, so they would be paramagnetic at all but the lowest temperatures.", "The gap depends on the order: in r²SCAN+U+rVV10 and on the same k-points, another state, with a net moment of 5.0 μB per formula unit, has a gap that is 0.06 eV narrower.", "The ground state's band edges weren't searched for again with spin–orbit coupling, so its gap with that may be too wide."]}}